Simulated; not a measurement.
{"step": "Si–H → bare Si + H in a nearby bond, in a cell of charge +1", "site": "a dangling bond on Si, backed by one Ge, one O and one Si", "place": "0.4 Å into the Si₀.₅Ge₀.₅ from interface 4, the lower (001) face of Si₀.₅Ge₀.₅ under SiO₂", "stack": "HfO₂/SiO₂ on Si₀.₅Ge₀.₅(001)", "series": ["H that leaves one passivated site, to end in a nearby bond (at H114, a dangling bond on Si, backed by one Ge, one O and one Si) in a stack of HfO₂/SiO₂ on Si₀.₅Ge₀.₅(001), by the charge", "the step X–H → bare X + H in a nearby bond, in a cell of charge +1 (X is the site's own atom), at the dangling bonds in a stack of HfO₂/SiO₂ on Si₀.₅Ge₀.₅(001)", "X–H → bare X + H in a nearby bond, in a cell of charge +1 (X is the site's own atom), at the dangling bond that H114 leaves in a stack of HfO₂/SiO₂ on Si(001), and in stacks of the same bonding, by the channel's share of Ge"], "model": "The clean cell has 289 atoms and is 10.9 × 10.9 Å in the plane. It repeats 16 Å of Si₀.₅Ge₀.₅, 6 Å of amorphous SiO₂, 10 Å of amorphous HfO₂ and 6 Å of amorphous SiO₂, with no vacuum. The cell is a periodic stack of 16 Å of Si₀.₅Ge₀.₅(001), at Si's r²SCAN lattice in the plane, and 10 Å of amorphous HfO₂, of about 9.5 g/cm³, with 6 Å of amorphous SiO₂ between them on each side. The alloy is ordered, and its outermost plane on each face is all Si. The channel's two faces have 24 Si–O and 4 Si–H bonds, and 2 Si–Si between their own atoms. The film has just enough oxygen to close every shell. The learned potentials NEP89 and PET-MAD melted the film and cooled it over about 160 ps, with restraints that kept the faces' chosen bonds, the layers and a small dipole, and kept it from crystallising. It was chosen from several such quenches for a clean gap and a weak field in the channel, in r²SCAN, as HfO₂/SiO₂ on Si(001), whose elements were then changed. r²SCAN made and undid 12 defects in it, to let it settle, and relaxed its atoms and its period. A real interface has many local structures, and this is only one model.", "method": "Plane-wave PAW DFT in our DFT code, with waves that fade out about a cutoff of 510 eV and end at 561, the one k-point (¼, ¼, ¼) and 0.01 eV of Gaussian smearing. A model of springs sketched routes for this step, with its possible partners and the sides from which they meet. A learned potential followed those, and proposed 4 routes. The meta-GGA r²SCAN took a single point at each one's top, and relaxed the ends of each, with all atoms free in a fixed lattice. It ran a climbing-image nudged elastic band of five inner images on 3 of them, and the one with about the lowest top is given, with a preference for the named bonds and for low ends. The screened hybrid HSE06 then relaxed that route's ends and band again. The values in the double range-separated hybrid HISS are single points on HSE06's structures. A charge's periodic images are removed by this study's own solution of Komsa and Pasquarello's model for layered dielectrics. A band edge is the bulk's in the same functional, lined up by the potential in its layer. Every functional's start, top and end were solved with a search for lower electronic states. This is one step at one site of one model, and another mechanism can be lower. The energies have no vibrations, tunnelling or temperature.", "known_errors": "Against 10 measured activation energies of H₂'s reaction with dangling bonds and of the H's loss, with zero-point terms, HSE06 was 0.35 eV off on average (16% of their size). That missed our marks, but beat predicting no change between like cases. The others' mean misses were: HISS 0.36 eV (17%), r²SCAN 0.39 eV (18%). At the Si and Ge of a channel, its barriers counted from H₂ in the gas were on average 0.33 eV too low (21%), and its energies to free an H atom 0.48 eV too high (18%). Some of the measured barriers count from H₂ dissolved in the oxide, which could move that first error by 0.1 eV (6%) either way. Those are all in Si, SiGe, SiC or SiO₂, and no other material's, passivant's or step's energy was checked. This stack's HSE06 barrier for holes from amorphous HfO₂ into amorphous SiO₂, as a mean over its interfaces, is 0.54 eV (53%) under the median of 2 laboratories' measurements. This stack's HSE06 barrier for electrons from Si₀.₅Ge₀.₅ into amorphous SiO₂, as a mean over its interfaces, is 0.75 eV (24%) under one laboratory's measurement. In 162 cases drawn at random, a wider search from another seed found a top over 0.1 eV lower in r²SCAN for 11, by up to 1.05 eV (65% of its barrier). In 124 cases, VASP's r²SCAN barrier on the same structures differed by 0.01 eV on average (0.9%).", "notes": ["In HSE06, HISS and r²SCAN the start has a hole in the stack's own bands, or on atoms further from the site. Its energy then may depend on this thin cell, so no barrier or reaction energy uses it."], "conventions": "The reaction energy is the end's less the start's. Each is this route's own local minimum, with the reactants or the products side by side, and their lowest form can lie well under it. Atoms keep their numbers in the clean stack, but for added ones and the site's own H, which follow those, and z runs across the layers. Each near atom is given in one periodic image, so a bond may cross the cell's edge. An IAO charge is an atom's charge in our DFT code's intrinsic atomic orbitals. This thin cell's gap is wider than the bulk's, so it can hold a carrier on atoms that it would leave in a thick layer.", "bonds_in_HSE06": {"broken": ["Si1–Si10", "Si4–H290"], "formed": ["Si1–H290", "Si10–H290"]}, "reverse_barrier_eV": {"HSE06": 0.88, "HISS": 1.02, "r²SCAN": 0.87}, "eV over the neutral passivated site alone and a hole at the valence edge of Si₀.₅Ge₀.₅": {"top": {"HSE06": 3.0, "HISS": 3.07, "r²SCAN": 3.07}, "end": {"HSE06": 2.12, "HISS": 2.05, "r²SCAN": 2.2}}, "paths": {"HSE06": {"distance_along_it_angstrom": [0.0, 0.95, 2.01, 2.57, 3.48, 4.17, 4.91], "uncorrected_energy_eV": [0.0, 0.65, 1.89, 1.92, 2.69, 2.02, 1.8], "lengths_angstrom": {"Si1–Si10": [2.4, 2.42, 2.39, 2.38, 2.56, 2.88, 3.05], "Si1–H290": [4.21, 3.28, 2.9, 2.76, 2.13, 1.65, 1.61], "Si4–H290": [1.48, 1.49, 1.65, 1.69, 2.01, 2.62, 2.98], "Si10–H290": [3.25, 2.56, 1.7, 1.6, 1.57, 1.67, 1.71]}}, "r²SCAN": {"distance_along_it_angstrom": [0.0, 1.01, 1.9, 2.5, 3.44, 4.17, 4.92], "uncorrected_energy_eV": [0.0, 0.89, 1.86, 1.85, 2.75, 2.08, 1.88], "lengths_angstrom": {"Si1–Si10": [2.4, 2.43, 2.39, 2.39, 2.57, 2.91, 3.06], "Si1–H290": [4.23, 3.22, 2.94, 2.78, 2.14, 1.63, 1.61], "Si4–H290": [1.49, 1.47, 1.62, 1.67, 2.01, 2.66, 3.0], "Si10–H290": [3.25, 2.46, 1.77, 1.62, 1.57, 1.69, 1.73]}}}, "hydrogen's_vibrations_in_r²SCAN": {"moving_atoms_with_all_others_held": ["H290"], "harmonic_modes_per_cm": {"start": [636, 733, 2156], "top": ["793i", 724, 1707], "end": [690, 932, 1569]}, "zero_point_energy_to_add_eV": {"barrier": {"H": -0.068, "D": -0.048}, "reverse_barrier": {"H": -0.047, "D": -0.033}, "reaction_energy": {"H": -0.021, "D": -0.015}}}, "rates": {"about": "Estimates as (kT/h) exp(−barrier/kT), with any zero-point term above, and with no entropy or tunnelling. They are for atoms that already lie as at that end, so the supply of a reactant isn't in them. A barrier under 0.15 eV has none, nor has a path with no top between its ends, or an end that is held or that lies over a dip. The isotope ratio is from the harmonic partition functions of the modes above. An error of 0.1 eV is a factor of 18 at 125 °C, and of 6 at 400 °C.", "reverse at 125 °C": {"log10_per_second": {"HSE06": 2.4, "HISS": 0.6, "r²SCAN": 2.5}, "spread_in_decades": 1.9, "rate_over_that_with_D_for_every_moving_H": 1.6}, "reverse at 400 °C": {"log10_per_second": {"HSE06": 6.9, "HISS": 5.9, "r²SCAN": 7.0}, "spread_in_decades": 1.1, "rate_over_that_with_D_for_every_moving_H": 1.5}}, "electrons_in_HSE06": {"gap of Si₀.₅Ge₀.₅, eV": 0.74, "start": {"iao_charges": {"H290": -0.1, "Si4": 0.73, "Si1": 1.09, "Si10": -0.1}, "hirshfeld_spins": {"Ge73": 0.02, "Ge34": 0.02, "Ge43": 0.02, "Ge59": 0.02}}, "top": {"iao_charges": {"H290": 0.03, "Si4": 0.62, "Si1": 1.14, "Si10": 0.01}, "hirshfeld_spins": {"Si4": 0.56, "Si10": 0.09}, "localised orbitals over the valence edge of Si₀.₅Ge₀.₅": [{"eV": 0.41, "spin": "down", "filling": 0.0, "largest_shares": {"Si4": 0.39, "Si10": 0.1, "Ge15": 0.07, "H290": 0.06}}]}, "end": {"iao_charges": {"H290": -0.16, "Si4": 0.58, "Si1": 1.27, "Si10": 0.18}, "hirshfeld_spins": {"Si4": 0.57, "Si10": 0.1}, "localised orbitals over the valence edge of Si₀.₅Ge₀.₅": [{"eV": 0.34, "spin": "down", "filling": 0.0, "largest_shares": {"Si4": 0.34, "Si10": 0.17}}]}}, "ends_in_HSE06": {"start": [{"atom": "H290", "bonds_angstrom": {"Si4": 1.485}}, {"atom": "Si4", "bonds_angstrom": {"H290": 1.485, "O110": 1.631, "Si10": 2.332, "Ge15": 2.373}, "bond_angles_degrees": [102.9, 103.6, 109.5, 112.1, 112.6, 114.9]}, {"atom": "Si1", "bonds_angstrom": {"O109": 1.624, "O111": 1.65, "Ge9": 2.334, "Si10": 2.395}, "bond_angles_degrees": [95.5, 104.4, 107.2, 107.8, 109.8, 130.2]}, {"atom": "Si10", "bonds_angstrom": {"Si4": 2.332, "Si18": 2.377, "Ge19": 2.393, "Si1": 2.395}, "bond_angles_degrees": [101.0, 104.0, 108.4, 112.0, 115.8, 115.8]}], "end": [{"atom": "H290", "bonds_angstrom": {"Si1": 1.613, "Si10": 1.706}, "bond_angles_degrees": [133.2]}, {"atom": "Si4", "bonds_angstrom": {"O110": 1.63, "Si10": 2.315, "Ge15": 2.363}, "bond_angles_degrees": [101.8, 104.2, 106.3]}, {"atom": "Si1", "bonds_angstrom": {"O109": 1.604, "H290": 1.613, "O111": 1.615, "Ge9": 2.303}, "bond_angles_degrees": [98.0, 107.7, 109.6, 110.4, 114.0, 116.1]}, {"atom": "Si10", "bonds_angstrom": {"H290": 1.706, "Si4": 2.315, "Si18": 2.343, "Ge19": 2.373}, "bond_angles_degrees": [94.5, 94.8, 106.5, 117.6, 119.4, 119.4]}]}, "near_atoms_in_HSE06_angstrom": {"start": {"H290": [1.79, -1.0, -1.16], "Si10": [-0.01, -0.01, 1.36], "Si4": [1.19, -1.55, 0.09], "Si1": [-1.24, 1.63, 0.13], "O109": [0.01, 2.63, -0.09], "O110": [0.07, -2.66, -0.3], "O111": [-2.03, 1.5, -1.31], "Si18": [1.41, 1.28, 2.77], "Ge19": [-1.31, -1.48, 2.74], "Si2": [1.19, 3.75, 0.02], "O152": [2.29, 1.84, -2.7], "O194": [-0.42, 2.8, -2.85], "Si3": [-0.87, -3.94, 0.09], "Si243": [-1.95, 2.21, -2.77], "Si11": [-2.64, -2.89, 1.3], "Ge9": [-2.77, 2.69, 1.54], "Ge15": [2.76, -2.77, 1.39], "O115": [4.21, 1.06, -1.15], "O155": [-0.48, -2.99, -3.39], "Si26": [0.07, 2.64, 4.17], "Si185": [3.9, 1.52, -2.66], "Si29": [2.74, -0.08, 4.21], "Si28": [0.08, -2.77, 4.22], "Ge17": [-1.29, 4.09, 2.83], "Ge20": [1.47, -4.15, 2.88], "O199": [4.36, 0.34, -3.66], "H116": [-4.14, 3.94, -1.02], "Si6": [-4.62, 3.51, 0.31]}, "top, those over 0.1 Å from the start": {"H290": [0.0, 0.0, 0.0], "Si10": [-0.03, -0.01, 1.57], "O110": [0.03, -2.61, -0.22], "Si18": [1.48, 1.34, 2.81], "Ge19": [-1.38, -1.57, 2.78]}, "end, those over 0.1 Å from the start": {"H290": [-0.93, 0.34, 0.51], "Si10": [0.22, -0.23, 1.64], "Si4": [1.28, -1.63, 0.13], "Si1": [-1.39, 1.81, 0.05], "O109": [0.06, 2.47, -0.06], "O111": [-2.15, 1.66, -1.37], "Si18": [1.49, 1.32, 2.86], "Ge19": [-1.32, -1.58, 2.84], "Si243": [-1.99, 2.3, -2.86], "Ge15": [2.82, -2.84, 1.45]}}, "other_routes_in_r²SCAN": ["Its top lies 0.06 eV over the given one's.", "Its top lies 0.10 eV over the given one's."], "run_times": ["r²SCAN relaxation in our DFT code (289 atoms): 192 s on 16 vCPUs (AMD EPYC).", "r²SCAN single point with a search for lower states in our DFT code, 4 runs (289 atoms): 392 to 631 s each on 32 vCPUs (AMD EPYC, Intel Xeon).", "sketches of the reaction's routes from a model of springs: 5 s on 2 vCPUs (AMD EPYC).", "searches for saddles and their ends with a learned potential, and not DFT (289 atoms): 33 s on one shared H100.", "r²SCAN single point in our DFT code, 4 runs (289 atoms): 111 to 306 s each on 32 vCPUs (AMD EPYC, Intel Xeon).", "r²SCAN relaxation of a reaction's end in our DFT code, 8 runs (289 atoms): 206 to 1,265 s each on 32 vCPUs (AMD EPYC, Intel Xeon).", "r²SCAN elastic band in our DFT code, 3 runs (289 atoms): 2,625 to 3,344 s each on 60 vCPUs (AMD EPYC, Intel Xeon).", "HSE06 relaxation in our DFT code (289 atoms): 46 s on one H200.", "HSE06 single point with a search for lower states in our DFT code (289 atoms): 80 s on one H200.", "HSE06 relaxation of a reaction's end in our DFT code, 2 runs (289 atoms): 34 to 57 s each on one H100.", "HSE06 elastic band in our DFT code (289 atoms): 559 s on one H100.", "HSE06 single point with a search for lower states in our DFT code, 3 runs (289 atoms): 77 to 100 s each on one H100.", "HISS single point with a search for lower states in our DFT code, 3 runs (289 atoms): 87 to 124 s each on one H100.", "HISS single point with a search for lower states in our DFT code (289 atoms): 98 s on one H200.", "r²SCAN displacements of hydrogen in our DFT code, 3 runs (289 atoms): 717 to 2,205 s each on 32 vCPUs (AMD EPYC, Intel Xeon)."]}